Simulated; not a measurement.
{"formula": "Ni2HfSn", "space_group": "Fm-3m", "property": "relaxed structure and ground state", "method": {"name": "BEEF-vdW", "program": "VASP 6.6.1", "in_general": "The crystal is relaxed with density functional theory in VASP, a plane-wave PAW code, using BEEF-vdW, a nonlocal van der Waals functional that was trained on molecules, solids and surfaces, with spin. DFT starts from a learned potential's guess (PET-MAD or PET-OMat) where that lies near the starting structure, and from the starting structure too where the guess goes far. A few collinear magnetic orders are tried wherever a moment survives, and the relaxation keeps the starting symmetry unless such an order lowers it. All this is at 0 K, for perfectly ordered crystals, without zero-point energy, spin–orbit coupling or a Hubbard U. VASP gives the energies, forces and stresses, and our own optimiser moves the atoms and the cell, with the stress corrected for the finite cutoff."}, "values": {"volume_Å3_per_atom": 15.66, "density_g_per_cm3": 10.99, "formation_energy_eV_per_atom": -0.474, "band_gap_eV": 0.0, "magnetic_order": "none"}, "structure": {"cell": {"a": 6.304}, "sites": [["Ni", "8c", 0.25, 0.25, 0.25], ["Hf", "4a", 0, 0, 0], ["Sn", "4b", 0.5, 0.5, 0.5]], "relaxed_in": "BEEF-vdW", "starting_structure": "a measured one from the Crystallography Open Database", "before_relaxation": {"space_group": "Fm-3m", "cell": {"a": 6.24}, "sites": [["Ni", "8c", 0.25, 0.25, 0.25], ["Hf", "4a", 0, 0, 0], ["Sn", "4b", 0.5, 0.5, 0.5]]}}, "measured": ["Measured at an unlisted temperature: a = 6.240 Å (Journal of Magnetism and Magnetic Materials 30, 374, 1983; COD 1523151). The relaxed volume is 3.1% larger."], "notes_on_the_results": {"notes": ["Relaxed Ni₂HfSn: space group Fm-3m, 4 atoms in the primitive cell, 15.66 Å³ per atom, 10.99 g/cm³", "Neighbours: Ni has 4 Hf at 2.73 Å, 4 Sn at 2.73 Å and 6 Ni at 3.15 Å. Hf has 8 Ni at 2.73 Å and 6 Sn at 3.15 Å. Sn has 8 Ni at 2.73 Å and 6 Hf at 3.15 Å.", "Formation energy: −0.474 eV per atom, from ferromagnetic fcc Ni (space group Fm-3m), hcp Hf (space group P6_3/mmc) and grey Sn (space group Fd-3m).", "Magnetism: no moments. No lower state came from starting with parallel spins.", "Band gap (BEEF-vdW): none, so it is a metal. The density of states at the Fermi level, averaged over about 0.1 eV, is 0.52 per eV per atom."]}, "run_times": {"this_calculation": ["VASP, BEEF-vdW single point, 3 runs (4 atoms, light settings): from 18 s (7×7×7 k-mesh) to 51 s (4×4×4 k-mesh, spin-polarised) on 16 vCPUs (AMD EPYC), summing to 1.9 min.", "The learned potential PET-OMat, finite-difference Hessian to precondition DFT's relaxation, 2 runs (4 atoms): 8 s each on 4 vCPUs (AMD EPYC).", "VASP, BEEF-vdW relaxation, 2 runs (4 atoms, 3 steps): 91 s (7×7×7 k-mesh) and 4.2 min (12×12×12 k-mesh) on 16 vCPUs (AMD EPYC).", "VASP, BEEF-vdW single point with band energies (4 atoms, 9×9×9 k-mesh, bands at 72 k-points): 46 s on 16 vCPUs (Intel Xeon).", "Together these used 2.3 vCPU-hours."]}}